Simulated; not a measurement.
{"material": "amorphous Zr₆₂Nb₃₈ oxide", "family": "optical oxide films and glasses", "design": {"base": "Zr", "second": "Nb", "second_percent": 38, "third": null, "third_percent": 0, "fourth": null, "fourth_percent": 0}, "nominal_atomic_percent": {"Nb": 11.91, "O": 68.65, "Zr": 19.44}, "method": "One cell of this glass, which learned potentials quenched from the melt and DFT then relaxed. One cell's values scatter about the glass's. Springs kept the hot anions from pairing. So fast a quench leaves more disorder than a real glass has, and the composition may really crystallise or unmix. VASP then calculated the cells in r²SCAN+rVV10 at one k-point, without spin. A cell counts as relaxed if no force is over 0.15 eV/Å. A learned potential proposes how the ions follow a strain or a field, and directions in which it slides are pinned. That can leave one cell's modulus a fifth too high. The moduli are Voigt's averages, an upper bound. Neighbours are counted within 1.32 times the cation's usual distance to its three nearest anions, and their means are over the cations. The mean bond length averages each kind of bond's median. The formation energy is from the elements' crystals and molecules, whose runs had their own cutoff and k-meshes, with no correction. The electrons' responses are plain r²SCAN's. The spectrum is of independent electrons on a finer mesh, with the empty bands raised by HSE06's shift. Tauc's line is fitted where α is 30,000 to 200,000 per cm, and no gap is given where it ends well below the cells' lowest transitions. The index is at 633 nm, from ε∞ in a finite field, with that spectrum's dispersion.", "check_against_measurements": {"summary": "Against measurements on dense films and bulk glasses of oxides and oxynitrides, this method's mean error, and its root-mean-square error in a change, were: density 1% low and 5% (45 cases); Young's modulus 18% low and 21% (29 cases); index 1% high and 3% (34 cases); dielectric constant κ 3% low and 37% (76 cases); Tauc gap 13% low and 23% (31 cases, and 1 with no value). Over amorphous materials of all sorts, they were 1% high and 2% for 50 bond lengths, and 1% high and 13% for 53 coordination numbers. No formation energy or thermal conductivity was compared.", "properties": {"density": {"bar": "met", "least_change_taken_as_resolved": "12%"}, "Young's modulus": {"bar": "missed, with an error in a change of 21% (23% among films), against a bar of 11% and 64% for predicting no change", "least_change_taken_as_resolved": "26%"}, "refractive index": {"bar": "missed, with an error in a change of 4.1% among films, against a bar of 3.5% and 19% for predicting no change", "least_change_taken_as_resolved": "7%"}, "dielectric constant κ": {"bar": "missed, with an error in a change of 37% (45% among films), against a bar of 15% and 90% for predicting no change", "least_change_taken_as_resolved": "57%"}, "Tauc gap": {"bar": "missed, with an error in a change of 23%, against a bar of 9% and 39% for predicting no change", "least_change_taken_as_resolved": "26%"}, "mean bond length": {"bar": "missed, with an error in a change of 2.7% among films, against a bar of 2% and 22% for predicting no change", "least_change_taken_as_resolved": "4%"}, "mean coordination number": {"bar": "missed, with an error in a change of 13% (15% among films), against a bar of 10% and 69% for predicting no change", "least_change_taken_as_resolved": "17%"}}}, "known_limit": "In the comparison with measurements, five of nine films with much La or Zr had a calculated κ of 1.6 to 1.8 times the measured one, though two of LaLuO₃ had a third too little. So a rise in κ that comes from adding either may not be real.", "atoms_in_the_cell": {"Nb": 12, "O": 68, "Zr": 19}, "density_g_per_cm3": 5.225, "youngs_modulus_gpa": 119.548, "mean_coordination": 6.323, "mean_bond_length_angstrom": 2.08, "formation_energy_ev_per_atom": -3.337, "static_dielectric_constant": 24.794, "refractive_index": 2.232, "tauc_gap_ev": 4.526, "bulk_modulus_gpa": 88.858, "shear_modulus_gpa": 46.853, "electronic_dielectric_constant": 4.77, "hse06_gap_between_levels_at_gamma_ev": 4.404, "failures": [], "structure_from_the_learned_potential": {"cubic_cell_side_angstrom": 10.791, "positions_angstrom": {"Nb": [[1.627, 1.28, 6.317], [10.716, 8.89, 5.279], [7.504, 2.967, 0.975], [8.712, 7.056, 6.995], [10.464, 7.05, 2.04], [7.181, 8.093, 4.588], [8.229, 0.387, 3.042], [6.282, 2.389, 5.381], [3.1, 9.587, 1.434], [1.864, 4.119, 8.045], [4.399, 2.946, 2.851], [8.264, 1.209, 8.56]], "O": [[9.106, 8.169, 8.368], [5.848, 4.098, 9.104], [0.41, 10.71, 5.783], [8.315, 3.21, 8.47], [2.819, 10.168, 3.245], [4.269, 8.085, 1.787], [2.92, 2.558, 7.225], [1.933, 5.039, 6.106], [0.89, 2.002, 0.431], [4.475, 10.703, 0.99], [1.807, 7.762, 1.286], [3.55, 6.98, 4.388], [4.39, 0.827, 9.057], [7.93, 9.404, 3.259], [6.81, 4.796, 0.494], [6.206, 6.269, 4.966], [9.051, 3.623, 0.169], [3.275, 4.377, 3.659], [10.031, 0.693, 3.072], [4.808, 5.627, 1.772], [6.744, 9.038, 0.489], [7.44, 0.936, 1.408], [1.126, 5.933, 3.165], [5.619, 9.079, 4.434], [5.867, 4.005, 3.929], [4.975, 3.55, 6.298], [8.596, 6.558, 5.064], [1.769, 6.008, 8.575], [7.854, 6.88, 10.409], [7.095, 6.949, 2.862], [9.426, 8.36, 1.285], [1.608, 0.484, 8.288], [9.694, 0.841, 9.66], [4.154, 6.078, 7.103], [8.841, 8.941, 5.592], [0.585, 3.739, 9.286], [7.552, 10.235, 9.069], [3.348, 3.793, 9.271], [7.1, 6.152, 7.926], [5.333, 2.957, 1.194], [6.881, 8.083, 6.602], [1.266, 10.506, 1.311], [4.93, 1.655, 4.113], [0.104, 6.183, 0.244], [10.714, 8.373, 3.531], [7.66, 3.704, 5.608], [2.558, 9.54, 10.239], [9.398, 5.362, 7.701], [2.522, 4.899, 0.795], [9.077, 1.428, 6.916], [0.568, 2.928, 6.85], [7.485, 1.093, 4.57], [9.308, 5.729, 2.491], [9.926, 4.295, 4.847], [6.812, 1.77, 9.937], [3.0, 2.018, 2.177], [1.57, 2.102, 4.552], [0.507, 3.383, 2.474], [1.876, 8.566, 5.391], [1.952, 8.423, 8.186], [5.038, 6.559, 10.022], [5.062, 9.143, 9.064], [10.786, 7.354, 6.434], [4.061, 8.535, 6.794], [10.734, 9.1, 10.039], [3.21, 0.114, 6.189], [6.333, 1.563, 7.097], [8.009, 3.226, 2.695]], "Zr": [[5.444, 7.411, 7.983], [5.887, 10.707, 10.307], [0.591, 4.077, 0.538], [7.762, 4.96, 9.396], [1.017, 4.236, 4.316], [3.03, 6.378, 2.396], [1.105, 1.385, 2.481], [4.573, 4.706, 10.702], [4.56, 5.295, 5.181], [2.259, 7.048, 6.714], [3.356, 9.98, 8.205], [1.323, 7.68, 10.001], [8.596, 8.74, 10.238], [4.827, 2.619, 8.169], [6.236, 7.113, 1.038], [3.689, 9.296, 4.844], [7.845, 5.062, 3.9], [0.794, 0.246, 10.135], [9.398, 3.495, 6.723]]}}, "structure_relaxed_by_dft": {"cubic_cell_side_angstrom": 10.775, "positions_angstrom": {"Nb": [[1.609, 1.277, 6.331], [10.7, 8.874, 5.246], [7.48, 2.947, 0.958], [8.7, 7.052, 6.982], [10.453, 7.033, 2.014], [7.185, 8.08, 4.559], [8.211, 0.407, 3.042], [6.264, 2.365, 5.37], [3.067, 9.562, 1.436], [1.878, 4.126, 8.021], [4.384, 2.928, 2.848], [8.223, 1.202, 8.52]], "O": [[9.092, 8.219, 8.305], [5.867, 4.105, 9.122], [0.412, 10.688, 5.776], [8.306, 3.195, 8.462], [2.778, 10.214, 3.237], [4.253, 8.086, 1.841], [2.914, 2.535, 7.254], [1.998, 5.039, 6.085], [0.822, 1.975, 0.455], [4.435, 10.693, 1.002], [1.806, 7.737, 1.284], [3.535, 6.959, 4.42], [4.363, 0.831, 9.065], [7.912, 9.411, 3.233], [6.823, 4.814, 0.523], [6.217, 6.226, 4.929], [9.04, 3.648, 0.167], [3.272, 4.356, 3.67], [10.018, 0.683, 3.095], [4.812, 5.622, 1.797], [6.737, 9.052, 0.506], [7.418, 0.919, 1.392], [1.119, 5.908, 3.17], [5.608, 9.038, 4.404], [5.861, 3.944, 3.934], [4.974, 3.536, 6.323], [8.591, 6.545, 5.06], [1.785, 6.021, 8.542], [7.821, 6.922, 10.349], [7.13, 6.942, 2.842], [9.398, 8.333, 1.273], [1.563, 0.491, 8.273], [9.615, 0.763, 9.681], [4.187, 6.097, 7.095], [8.823, 8.929, 5.553], [0.618, 3.72, 9.274], [7.48, 10.227, 9.018], [3.373, 3.845, 9.233], [7.111, 6.14, 7.907], [5.349, 2.966, 1.199], [6.866, 8.069, 6.574], [1.238, 10.46, 1.306], [4.883, 1.629, 4.129], [0.11, 6.166, 0.215], [10.71, 8.353, 3.494], [7.643, 3.68, 5.608], [2.545, 9.519, 10.221], [9.412, 5.36, 7.705], [2.522, 4.876, 0.811], [9.114, 1.433, 6.915], [0.588, 2.984, 6.784], [7.463, 1.063, 4.602], [9.313, 5.681, 2.461], [9.893, 4.29, 4.824], [6.788, 1.772, 9.928], [2.997, 2.03, 2.127], [1.593, 2.078, 4.549], [0.522, 3.355, 2.495], [1.88, 8.583, 5.346], [1.921, 8.447, 8.136], [5.031, 6.569, 10.029], [5.028, 9.128, 9.068], [0.011, 7.337, 6.392], [4.064, 8.552, 6.772], [10.722, 9.052, 10.018], [3.201, 0.135, 6.181], [6.345, 1.552, 7.11], [7.993, 3.144, 2.691]], "Zr": [[5.458, 7.418, 7.98], [5.857, 10.698, 10.317], [0.56, 4.05, 0.555], [7.769, 4.964, 9.407], [1.019, 4.207, 4.328], [3.023, 6.362, 2.422], [1.116, 1.342, 2.509], [4.566, 4.715, 10.713], [4.56, 5.272, 5.196], [2.273, 7.066, 6.669], [3.341, 9.968, 8.198], [1.34, 7.645, 9.954], [8.59, 8.775, 10.197], [4.838, 2.615, 8.191], [6.234, 7.13, 1.041], [3.692, 9.333, 4.831], [7.861, 5.037, 3.887], [0.754, 0.235, 10.126], [9.379, 3.512, 6.719]]}}, "run_times": ["melt and quench on the learned potential PET-MAD-S 1.6 (99 atoms): 7,568 s on 4 vCPUs (AMD EPYC).", "r²SCAN+rVV10 relaxation in VASP, 6 runs (99 to 102 atoms): 225 to 1,667 s each on 16 vCPUs (AMD EPYC, Intel Xeon).", "r²SCAN response to a field in VASP, 4 runs (99 to 102 atoms): 1,734 to 5,115 s each on 16 vCPUs (AMD EPYC, Intel Xeon).", "r²SCAN+rVV10 force constants in VASP, 4 runs (99 to 102 atoms): 454 to 803 s each on 16 vCPUs (AMD EPYC).", "r²SCAN+rVV10 elastic constants in VASP, 6 runs (99 to 102 atoms): 797 to 1,280 s each on 16 vCPUs (AMD EPYC, Intel Xeon).", "HSE06 levels in VASP, 4 runs (99 to 102 atoms): 260 to 459 s each on 16 vCPUs (AMD EPYC, Intel Xeon).", "r²SCAN optical spectrum in VASP, 4 runs (99 to 102 atoms): 597 to 1,037 s each on 16 vCPUs (AMD EPYC, Intel Xeon).", "melt and quench on the learned potential PET-MAD-S 1.6 (with VASP's single points, to correct its pressure), 5 runs (99 to 102 atoms): 5,696 to 11,349 s each on 4 vCPUs (AMD EPYC).", "r²SCAN response to a field in VASP (again, by damped steps, as the Born charges had missed their sum rule) (102 atoms): 5,321 s on 16 vCPUs (AMD EPYC)."]}